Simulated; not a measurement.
{"capacitor": "A film of wurtzite GaN (0001), 8 cation planes thick, at the polar bulk's lattice, between O-ended IrO₂(101) electrodes", "model": "It's a periodic stack at 0 K, which starts as one domain with abrupt, coherent interfaces, though the search may move their outermost anions. One slab of the electrode joins the film's top to the next image's bottom, which shorts the capacitor. The cell's area is 70.1 Å², each plane has 8 of the film's cations, and the electrodes are strained onto it. Unless a change is named, the film starts stoichiometric, in whole bilayers. Polarisation is counted from the flat, layered form's, so it points to the metal-polar face.", "method": "Plane-wave PAW DFT in VASP 6.6.1 at 520 eV, with 3 irreducible k-points, Gaussian smearing of 0.15 eV and no spin. For each face the learned potential PET-MAD proposed structures, from a basin-hopping search of the registry and the outermost atoms' places, at one orientation of the electrode. Where it found several low ones, they were ranked by three DFT steps each, in a film of 6 cation planes whose middle was held as in the bulk. The whole stack's atoms and its third cell vector were then relaxed in r²SCAN+rVV10, with PET-MAD proposing the steps. Every other method is a single point on that structure. A barrier is the distance from the Fermi level to the film's band edge, extrapolated to its outermost cations along the straight line of the electrostatic potential at its middle's atoms, whose slope is the field. In a polar (001) fluorite that line is fitted with a tail from each face, which falls to 31% a plane, so its field is the one that the middle would have without the faces' distortions. r²SCAN+rVV10's edges are those of a crystal that repeats the film's middle, on a Γ-centred mesh and without spin–orbit coupling. Each other method's edges are those, moved by its difference from r²SCAN+rVV10 in the bulk. r²SCAN+rVV10, PBEsol, LDA and RPBE, whose gaps are too small, are each self-consistent in the whole stack. The values with HSE06's edges keep r²SCAN+rVV10's potential and Fermi level in the stack. The polarisation is the Berry phase of the crystal that repeats the middle, and the displacement field adds the electrons' response to the film's field, by PBEsol's optical permittivity. A layer's offset is null where it lacks a fifth or more of the bulk's anions. A contact is a pair within 1.2 times the sum of its covalent radii, and isn't a bond where anions lie between two metals.", "known_errors": "These ideal interfaces miss our marks against measured ones, which are rough, oxidised and full of defects. Our 52 barriers with HSE06's edges are a mean of 0.6 eV (28%) off, counting three that we couldn't calculate as wholly wrong, and their changes between electrodes 0.47 eV (94%), with 71% of signs right. In GaN the Fermi level always came out too near the valence band, by up to 1.2 eV. In our own tests, HSE06 in the whole stack differed from its edges alone by a mean of 0.15 eV, and by up to 0.7 (25%). An electrode twice as thick moved two stacks' barriers by up to 0.07 eV (3%), and Quantum ESPRESSO matched VASP's PBEsol barriers to a mean of 0.01 eV (under 1%). The barriers' changes on switching also miss our mark. Eight are a mean of 0.7 eV (130%) from measured ones, which is worse than guessing no change. SrRuO₃'s screening length on BaTiO₃ is 2.1 and 3.4 times two measured ones. An electrode twice as thick moved two stacks' changes by 0.05 eV (14 and 10%). Faces of nearly the same energy can have very different barriers, and the search can miss a lower one. Between HfO₂, Hf₀.₅Zr₀.₅O₂ and ZrO₂ on one electrode, beyond the usual shift between those films, 30% of the barriers differed by over 0.25 eV (14% of their mean), and the worst by 2.5 eV, which can reverse the change on switching. So such a difference may come from the face that was found, and not from the film or electrode.", "numerical_checks": "The relaxation took 4 DFT points, and left a largest force of 0.029 eV/Å. A single point with spin ended with moments of up to 0.38 µB, on Ir, and an energy 0.023 eV a cell lower. A finer k-mesh moves PBEsol's barriers by up to 0.004 eV (0.2% of its gap), and the voltage across the film from 0.600 to 0.598 V (by 0%). Spin moves r²SCAN+rVV10's barriers by up to 0.008 eV (0.4% of its gap), and the voltage across the film from 0.639 to 0.623 V (by 2%).", "doubts": ["The electrode is strained by up to 5.6%.", "Some of these results are doubtful; see the notes after them."], "the_film's_bulk": {"lattice": "stress-free", "atoms_in_its_cell": 4, "that_cell's_r²SCAN+rVV10_edges_A": [3.181, 3.181, 5.181], "angles_deg": [90.0, 90.0, 120.0], "gaps_eV": {"r²SCAN+rVV10": 2.32, "PBEsol": 1.91, "LDA": 1.96, "RPBE": 2.01, "TASK": 3.0, "HSE06": 3.25}, "the_polar_phase's_r²SCAN+rVV10_polarisation_across_the_film_uC_per_cm2": 133.9, "its_PBEsol_optical_permittivity": 5.9}, "the_electrodes": {"crystal": "rutile IrO₂", "face": "O-ended IrO₂(101)", "r²SCAN+rVV10_bulk_a_b_c_A": [4.493, 4.493, 3.176], "principal_strains_to_fit_the_film_percent": [0.1, -5.6], "atomic_planes": 12, "atoms_in_its_first_plane": {"O": 6}}, "on_switching": {"about": "The downward state is the upward one inverted. Each polarity has its own lowest interfaces, so these include any change in their bonding or registry, which a real electrode may not follow. The effective screening length is ε₀ times the barrier's change over the displacement field's, and is negative where that bonding outweighs the imperfect screening.", "either_electrode": {"electron_barrier_with_the_polarisation_pointing_away_less_towards_it_eV": {"r²SCAN+rVV10": -0.64, "PBEsol": -0.6, "LDA": -0.59, "RPBE": -0.61, "the_methods_agree_in_sign": "yes", "PBEsol_on_a_finer_k-mesh": -0.6, "r²SCAN+rVV10_with_spin": -0.62}, "r²SCAN+rVV10_effective_screening_length_A": -0.021}}, "polarised_upwards": {"outcome": "It stays polar, with 101% of the bulk's polarisation across its middle.", "between_the_outermost_cation_planes_A": 18.13, "barriers_at_the_bottom_and_top_eV": {"HSE06's edges on r²SCAN+rVV10's line-up": {"for_electrons": [1.19, 1.83], "for_holes": [2.07, 1.43]}, "r²SCAN+rVV10": {"for_electrons": [0.82, 1.45], "for_holes": [1.51, 0.87]}, "PBEsol": {"for_electrons": [0.5, 1.1], "for_holes": [1.42, 0.82]}, "LDA": {"for_electrons": [0.56, 1.15], "for_holes": [1.41, 0.82]}, "RPBE": {"for_electrons": [0.57, 1.18], "for_holes": [1.45, 0.84]}, "PBEsol_on_a_finer_k-mesh": {"for_electrons": [0.5, 1.1], "for_holes": [1.41, 0.81]}, "r²SCAN+rVV10_with_spin": {"for_electrons": [0.82, 1.45], "for_holes": [1.5, 0.87]}}, "upward_field_in_the_film_MV_per_cm": {"r²SCAN+rVV10": 3.5, "PBEsol": 3.3, "LDA": 3.3, "RPBE": 3.3}, "r²SCAN+rVV10_in_the_middle": {"upward_polarisation_of_its_structure_at_no_field_uC_per_cm2": 135.2, "upward_displacement_field_uC_per_cm2": 137.1, "strain_across_the_film_percent": -0.2}, "r²SCAN+rVV10_cation_planes_from_the_bottom": {"height_A": [0.0, 2.59, 5.18, 7.77, 10.35, 12.94, 15.53, 18.13], "cations'_offset_above_their_layer's_anions_A": [0.61, 0.64, 0.64, 0.64, 0.64, 0.64, 0.65, 0.65], "that_offset_in_the_bulk_A": [0.64, 0.64, 0.64, 0.64, 0.64, 0.64, 0.64, 0.64], "states_at_the_Fermi_level_per_eV_and_cation": [0.031, 0.0023, 0.00026, 7.2e-05, 0.0002, 0.0012, 0.0071, 0.036], "cations'_mean_Bader_charge_e": [1.61, 1.61, 1.62, 1.62, 1.62, 1.62, 1.61, 1.57]}, "r²SCAN+rVV10_interfaces": {"bottom": {"outermost_cations_to_the_electrode's_first_plane_A": 1.95, "that_plane's_buckling_A": 0.49, "outermost_non-metals'_heights_beyond_those_cations_A": {"N": [0.07, 0.39, 0.63, 0.67, 0.67, 0.71, 0.74, 0.96]}, "contacts_from_the_film_to_the_electrode": [{"pair": "N–O", "per_nm2": 1.4, "shortest_and_mean_A": [1.45, 1.45]}, {"pair": "N–Ir", "per_nm2": 8.6, "shortest_and_mean_A": [1.9, 2.09]}, {"pair": "Ga–O", "per_nm2": 7.1, "shortest_and_mean_A": [1.91, 2.01]}, {"pair": "Ga–Ir", "per_nm2": 8.6, "shortest_and_mean_A": [3.01, 3.09]}], "bonds_between_non-metals": [{"pair": "N–N", "per_nm2": 1.4, "shortest_and_mean_A": [1.29, 1.29]}], "this_face_has_reacted": "The electrode took 1 of the film's N in each cell, against 8 of its cations in a plane.", "Bader_charge_of_the_electrode's_nearer_half_e_per_nm2": -0.71, "outermost_non-metals'_mean_Bader_charges_e": {"N": -1.16}, "search": "PET-MAD relaxed 192 structures, and DFT tried 4. In J/m² over the chosen one they had 0.00, 0.14, 0.18, 0.23 in r²SCAN+rVV10, roughly, and 0.00, 0.02, 0.07, 0.15 on PET-MAD."}, "top": {"outermost_cations_to_the_electrode's_first_plane_A": 1.72, "that_plane's_buckling_A": 0.11, "outermost_non-metals'_heights_beyond_those_cations_A": {"N": [-0.75, -0.74, -0.68, -0.68, -0.67, -0.66, -0.5, -0.5]}, "contacts_from_the_film_to_the_electrode": [{"pair": "Ga–O", "per_nm2": 7.1, "shortest_and_mean_A": [1.91, 1.99]}, {"pair": "Ga–Ir", "per_nm2": 8.6, "shortest_and_mean_A": [2.48, 2.73]}], "Bader_charge_of_the_electrode's_nearer_half_e_per_nm2": -4.33, "outermost_non-metals'_mean_Bader_charges_e": {"N": -1.59}, "search": "PET-MAD relaxed 192 structures, and DFT tried 4. In J/m² over the chosen one they had 0.00, 0.03, 0.12, 0.03 in r²SCAN+rVV10, roughly, and 0.00, 0.01, 0.02, 0.03 on PET-MAD."}}, "r²SCAN+rVV10_structure": {"formula": "N64Ga64O48Ir24", "cell_A": [[0.0, 5.51, 0.0], [-12.725, 0.0, 0.0], [3.512, -1.138, 31.479]], "only_these_atoms_are_printed": "those from 0.7 Å inside the outermost cations' planes to 3.7 Å outside", "atoms_x_y_z_A": "O -2.48 2.35 -3.63; O -1.93 5.12 -3.61; O -6.14 5.03 -3.57; O -6.72 2.31 -3.52; O -10.45 5.14 -3.49; O -10.99 2.38 -3.48; Ir -3.28 3.95 -2.80; Ir -5.34 1.14 -2.79; Ir -1.18 1.22 -2.74; Ir -11.79 3.99 -2.67; Ir -7.42 3.89 -2.60; Ir -9.73 1.25 -2.60; O -3.80 0.17 -2.17; O -4.58 2.76 -2.11; O -12.63 0.05 -2.06; O -0.43 2.86 -1.86; O -8.22 0.16 -1.82; O -8.85 2.83 -1.67; N -5.72 0.79 -0.96; N -10.78 1.24 -0.74; N -2.96 3.86 -0.71; N -6.52 3.51 -0.67; N -1.56 1.04 -0.67; N -11.28 4.22 -0.63; N -8.22 0.40 -0.39; Ga -12.55 0.22 -0.16; Ga -4.66 3.00 -0.15; Ga -1.53 2.83 -0.15; Ga -3.08 0.13 -0.12; N -4.82 1.06 -0.07; Ga -7.90 2.35 -0.06; Ga -9.91 5.34 0.15; Ga -11.03 2.69 0.24; Ga -6.66 5.10 0.24; N -11.10 2.77 17.45; N -3.22 0.02 17.45; N -0.01 5.44 17.47; N -1.58 2.69 17.47; N -4.78 2.74 17.63; N -9.54 5.49 17.64; Ga -7.90 0.96 17.99; Ga -6.41 3.72 17.99; Ga -11.20 0.94 18.01; Ga -3.12 3.70 18.01; Ga 0.00 3.61 18.17; Ga -1.59 0.85 18.18; Ga -9.53 3.60 18.35; Ga -4.78 0.85 18.35; O -7.48 1.42 19.79; O -6.82 4.18 19.80; O -11.56 1.43 19.84; O -2.79 4.20 19.85; O -11.05 4.25 19.90; O -3.29 1.52 19.90; Ir -12.45 3.07 20.58; Ir -1.89 0.33 20.58; Ir -8.26 3.09 20.63; Ir -6.05 0.34 20.64; Ir -10.31 0.28 20.83; Ir -4.01 3.06 20.84; O -0.55 4.66 21.44; O -1.08 1.90 21.46; O -9.51 1.94 21.57; O -4.82 4.70 21.61; O -8.98 4.63 21.62; O -5.33 1.88 21.64"}}, "notes_on_the_results": {"doubts": ["In this stack, the bottom face reacted in the search and isn't abrupt, as the electrode took 1 of the film's N in each cell, against 8 of its cations in a plane."]}, "run_times": ["r²SCAN+rVV10 relaxation of the film's bulk crystal in VASP (4 atoms): 376 s on 32 vCPUs (AMD EPYC).", "r²SCAN+rVV10, PBEsol, LDA, RPBE, TASK band edges of the film's bulk crystal in VASP (4 atoms): 32 s on 32 vCPUs (AMD EPYC).", "HSE06 band edges of the film's bulk crystal in VASP (4 atoms): 191 s on 32 vCPUs (AMD EPYC).", "r²SCAN+rVV10 Berry phases and PBEsol optical permittivity of the film's bulk crystal in VASP (4 atoms): 230 s on 32 vCPUs (AMD EPYC).", "r²SCAN+rVV10 relaxation of an electrode's bulk crystal in VASP (6 atoms): 997 s on 16 vCPUs (AMD EPYC).", "search for an interface's structure with the learned potential PET-MAD, 2 runs (136 atoms): 672 to 934 s each on 32 vCPUs (AMD EPYC).", "first relaxation of a capacitor with the learned potential PET-MAD, 8 runs (168 to 200 atoms): 20 to 26 s each on 8 vCPUs (AMD EPYC).", "r²SCAN+rVV10 relaxation of a capacitor in VASP, with steps from PET-MAD, 8 runs (168 to 200 atoms): 2,342 to 4,927 s each on 32 vCPUs (AMD EPYC, Intel Xeon).", "r²SCAN+rVV10 single point of a capacitor in VASP, with Bader charges by critic2 (200 atoms): 2,515 s on 32 vCPUs (AMD EPYC).", "PBEsol, LDA, RPBE single points of a capacitor in VASP (200 atoms): 2,201 s on 32 vCPUs (Intel Xeon).", "PBEsol single point of a capacitor in VASP (200 atoms): 1,609 s on 32 vCPUs (AMD EPYC).", "r²SCAN+rVV10 single point of a capacitor with spin in VASP (200 atoms): 5,616 s on 32 vCPUs (AMD EPYC).", "single points of a capacitor in VASP, with no result: 3,622 s on 32 vCPUs (Intel Xeon).", "r²SCAN+rVV10 band edges and Berry phase of a crystal that repeats the film's middle in VASP (4 atoms): 86 s on 32 vCPUs (AMD EPYC)."]}